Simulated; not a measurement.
{"formula": "Mg6GeO8", "space_group": "Fm-3m", "property": "point defect", "of": {"defect": "interstitial H"}, "method": {"name": "HSE06 supercell at one k-point, with the atoms held where r²SCAN left them after a search in PBEsol, and corrected for its size", "program": "VASP 6.6.1, with our DFT code for the band gap and the permittivities, and pydefect 0.10.1 for the correction", "known_error": "This sort of defect wasn't checked systematically, but donors' levels deeper than 0.1 eV were 0.3 eV from measured ones on average, and anion vacancies' 0.5 eV."}, "notes": ["Charges from +1 to −1 were calculated, in a supercell of 90 atoms whose images lie 10.3 Å apart. There, at one mean-value k-point, away from Γ, VASP relaxed eleven defect structures with PBEsol, and then, with r²SCAN, the best at each charge that the defect held. A relaxation stops, often at its first step in the second functional, once it is predicted to gain under 4 meV more in the first or 8 meV in the second, and that gain is counted. One that runs out of steps may have up to 50 meV left. The size correction (after Kumagai and Oba) uses a static permittivity of 8.7.", "Only its likeliest places were calculated, so a lower one may have been missed. Only the nearest neighbours are listed, so longer bonds may be left out.", "The remaining notes are on the crystal's structure and ground state.", "The gap in r²SCAN is typically 20 to 30% too narrow, by our tests."], "caution": "Some of these results are doubtful; see the notes after them.", "values": {"host_band_gap_eV": 6.18, "stable_charges": [1, -1], "transition_levels": [{"charges": "+1/-1", "above_valence_band_eV": 5.19, "below_conduction_band_eV": 0.99}]}, "structure": {"cell": {"a": 8.386}, "sites": [["Mg", "24d", 0, 0.25, 0.25], ["Ge", "4a", 0, 0, 0], ["O", "8c", 0.25, 0.25, 0.25], ["O", "24e", 0.2274, 0, 0]], "relaxed_in": "r²SCAN", "starting_structure": "a calculated one from the Alexandria database"}, "ground_state": {"method": "r²SCAN", "program": "our DFT code", "energy_above_hull_meV_per_atom": 11, "magnetic_order": "none"}, "notes_on_the_results": {"notes": ["VASP then ran HSE06 on four of the defect's structures and on the perfect cell, with the atoms held. Those are the states that were stable in r²SCAN or might become so, and the hybrid hasn't tested any other charge. The valence-band top is the perfect cell's highest level, moved by r²SCAN's step from its k-point to the true top, and the gap of 6.2 eV is HSE06's by our DFT code.", "As the Fermi level rises through the gap, the defect's charge goes from +1 to −1. (+1/−1) lies 5.19 eV above the valence-band top and 0.99 eV below the conduction-band bottom. It takes more than one electron at once (negative U), and there the charge 0 lies 0.11 eV higher.", "Counting from the valence-band top, the study from r²SCAN's energies, in the same gap, has (+1/−1) at 5.18 eV.", "At a charge of +1, it has 1 O at 0.96 Å. At a charge of −1, it has 1 O at 0.96 Å, and one O atom has moved 0.8 Å towards it.", "In r²SCAN the lowest state at a charge of −1 came from the proton's own structure, and lies 0.79 eV below the best from the other starting structures. From +1 to that state the H stays bonded to O, and one Ge–O bond lengthens from 1.87 to 2.14 Å.", "HSE06 often makes so wide a gap too narrow, by a few tenths of an eV or, in the widest, by over 2 eV, so levels may lie further from one edge or both than is given, and one just inside the true gap may be missed."]}, "run_times": {"this_property": ["Our DFT code, r²SCAN single point (15 atoms, 4×4×4 k-mesh): 4 s on 4 vCPUs (AMD EPYC).", "Our DFT code, HSE06 single point with band energies (15 atoms, 4×4×4 k-mesh, bands at 1 k-point): 19 s on 16 vCPUs (AMD EPYC).", "Our DFT code, r²SCAN single point with band energies (15 atoms, 5×5×5 k-mesh, bands at 4 k-points): 4 s on 4 vCPUs (AMD EPYC).", "Our DFT code, r²SCAN DFPT Γ-point phonons, permittivity and Born charges with their ground state (15 atoms, 4×4×4 k-mesh, further k-points of its own for the field's response): 16 s on 16 vCPUs (AMD EPYC).", "pydefect, finite-size charge corrections, 15 runs: 2 to 3 s each on 4 vCPUs (AMD EPYC), summing to 43 s.", "Its runs, timed or not, include those on the perfect crystal, and the semilocal search for the defect's structures."]}}